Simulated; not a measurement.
{"formula": "HfPdGe", "space_group": "P-62m", "property": "Bader charges", "method": {"name": "r²SCAN, with Bader's analysis of the density", "program": "our DFT code", "known_error": "In our tests on over 100 crystals, our DFT code's and VASP's mean charges of an element differed by 0.01 e in the median, and by about 0.3 e at most, in perchlorates, where our DFT code's match a calculation with all the electrons."}, "notes": ["Sites are numbered by element in the order of the structure's list, and are given only where an element's atoms differ by 0.05 e or more.", "A Bader charge is not an oxidation state: in a salt it's usually smaller, and in an alloy it also counts how the atoms share the space.", "Our own script averages the atoms' charges, and gives any maximum of the density on a bond between two like atoms of a non-metal or metalloid to those atoms.", "Electrons between the atoms, as in an electride, count as an atom's unless the density has a maximum there.", "The values leave out spin–orbit coupling."], "caution": "The crystal's structure or ground state is in some doubt; see the notes after the results.", "structure": {"cell": {"a": 6.759, "c": 3.832}, "sites": [["Hf", "3f", 0.4116, 0, 0], ["Pd", "3g", 0.7404, 0, 0.5], ["Ge", "1a", 0, 0, 0], ["Ge", "2d", "1/3", "2/3", 0.5]], "relaxed_in": "r²SCAN", "starting_structure": "a calculated one from the Alexandria database"}, "values": {"mean_charges_e": {"Hf": 1.68, "Pd": -0.82, "Ge": -0.86}, "charges_of_unlike_sites_e": {"Ge1": -0.44, "Ge2": -1.07}, "mean_basin_volumes_Å3": {"Hf": 14.0, "Pd": 18.6, "Ge": 18.0}}, "ground_state": {"method": "r²SCAN", "program": "our DFT code", "energy_above_hull_meV_per_atom": 37, "magnetic_order": "none"}, "notes_on_the_results": {"notes": ["The remaining notes are on the crystal's structure and ground state.", "The crystal lies 37 meV per atom above another structure of this formula, one built by analogy with a form of HfPtGe, in space group Pnma.", "Another structure of this formula, one from the Materials Project in space group P2_1/m, lies 34 meV per atom below the crystal."]}, "run_times": {"this_property": ["Our DFT code, r²SCAN single point with Bader charges (9 atoms, 832 k-points): 72 s on 4 vCPUs (Intel Xeon)."]}}